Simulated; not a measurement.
{"formula": "Ba3ZnNb2O9", "space_group": "P-3m1", "property": "point defect", "of": {"defect": "N on O's site", "site": ["O", "6i", 0.1722, 0.8278, 0.6757]}, "method": {"name": "r²SCAN supercell at one k-point, searched from several starting structures in PBEsol, relaxed in VASP, given its energies by single points in our DFT code, corrected for its size, and set against HSE06's band edges", "program": "VASP 6.6.1 for the supercells' structures, with our DFT code for their energies, our DFT code for the band edges and the permittivity, and pydefect 0.10.1 for the correction", "known_error": "Twenty-four acceptors' levels were 0.26 eV from measured ones on average, and mostly too deep; formation energies were 0.5 eV off for Schottky and Frenkel pairs, nearly all in halides, and a like calculation of neutral oxygen vacancies was 0.8 eV off. All those tests but the oxygen vacancies' had VASP's energies for the supercells, and not our DFT code's. The cells weren't relaxed again in our DFT code, which would usually change the energies only slightly. A capture's relaxation and emission peak are more sensitive to that."}, "notes": ["No charge more positive than +3 was calculated, though it may reach one, so a level may be missing, and the formation energy too high. Only the nearest neighbours are listed, so longer bonds may be left out. In such a compound of Nb, HSE06's gap may be too wide as well as too narrow, and the levels' depths err with it. The edges' error also passes into the formation energies of charged states, and of those with a shallow or localised carrier.", "The remaining notes are on the crystal's structure and ground state.", "In a wide-gap oxide of Ti, V, Nb, Ta, Mo or W, the gap in r²SCAN is typically 0 to 15% below the measured edge of absorption, by our tests."], "values": {"host_band_gap_eV": 4.35, "stable_charges": null, "transition_levels": [{"charges": "+3/+2", "above_valence_band_eV": null, "below_conduction_band_eV": null}, {"charges": "+2/-1", "above_valence_band_eV": null, "below_conduction_band_eV": null}], "formation_energy_with_fermi_level_at_valence_band_top_eV": {"+3": null, "+2": null, "+1": null, "0": 2.52, "-1": 4.21}, "formation_energy_with_fermi_level_in_mid_gap_eV": 2.04, "growth_for_these_energies": {"favours_the_defect": "most", "chemical_potentials_from_elements_at_0_K_eV": {"N": -1.03, "O": -3.74}, "in_equilibrium_with": ["N₂ gas at 1000 K and 1 bar", "solid Ba₈ZnNb₆O₂₄ (structure by analogy)", "solid BaZn₁₃ from the Materials Project", "solid Ba₄Nb₂O₉ from the Materials Project"]}, "unpaired_electrons": {"+3": null, "+2": null, "-1": 0}, "capture_of_a_carrier": {"charge_before": 0, "captures": "electron", "zero_phonon_line_eV": 2.66, "relaxation_energy_eV": 1.3, "mean_phonon_energy_meV": 58, "huang_rhys_factor": 22.5, "classical_barrier_to_nonradiative_capture_eV": 0.36, "emission_peak_if_radiative_eV": 1.36, "emission_width_at_300_K_eV": 0.72}}, "structure": {"cell": {"a": 5.789, "c": 7.11}, "sites": [["Ba", "1a", 0, 0, 0], ["Ba", "2d", "1/3", "2/3", 0.3352], ["Zn", "1b", 0, 0, 0.5], ["Nb", "2d", "1/3", "2/3", 0.8227], ["O", "3e", 0.5, 0, 0], ["O", "6i", 0.1722, 0.8278, 0.6757]], "relaxed_in": "r²SCAN", "starting_structure": "a calculated one from the Materials Project"}, "ground_state": {"method": "r²SCAN", "program": "our DFT code", "energy_above_hull_meV_per_atom": 0, "magnetic_order": "none"}, "notes_on_the_results": {"notes": ["Charges from +3 to −1 were calculated, in a supercell of 90 atoms whose images lie 10.0 Å apart. There, at one mean-value k-point, away from Γ, VASP relaxed 21 defect structures with PBEsol, and then, with r²SCAN, the best at each charge that the defect held. A relaxation stops, often at its first step in the second functional, once it is predicted to gain under 4 meV more in the first or 8 meV in the second, and that gain is counted. One that runs out of steps may have up to 50 meV left. The size correction (after Kumagai and Oba) uses a static permittivity of 36 to 60 by axis. Of two sites it is on the one that is lowest at a charge of −1, by 0.09 eV in PBEsol. Its other charges were started only there, and on another site its levels may differ.", "Aligned by the mean electrostatic potential, HSE06's valence-band top lies 0.75 eV below r²SCAN's, and its conduction-band bottom 0.31 eV above r²SCAN's, whose gap is 3.29 eV with the supercell's settings. Unless it is said below, a deep level stays put while those edges move, so its depth changes by that edge's shift.", "The formation energies and levels are from single points in our DFT code with r²SCAN, at the same k-point, on the structures that VASP relaxed: the perfect cell's and the defect's at charges of +3, +2, +1, 0 and −1. The elements' energies are our DFT code's too, as the chemical potentials are. The structures, the spins, the orbitals that decide which states count and the relaxation that follows a capture are VASP's. So are r²SCAN's own gap and band edges above, and the energy by which the perfect crystal traps a carrier, which therefore compares only roughly with the energies here.", "At a charge of −1, it has 1 Nb at 1.85 Å and 1 Zn at 2.00 Å, where O had 1 Nb at 1.92 Å and 1 Zn at 2.13 Å. At a charge of +2, with one unpaired electron and 61% of the atoms' spin on one N, it has 1 O at 1.36 Å and 1 Zn at 2.08 Å, where O had 1 Nb at 1.92 Å and 1 Zn at 2.13 Å (of which 1 Nb is now 2.21 Å away), and one O atom has moved 1.7 Å towards the defect's site. At a charge of +3, it has 2 O at 1.43 to 1.50 Å and 1 Nb at 2.02 Å, where O had 1 Nb at 1.92 Å and 1 Zn at 2.13 Å (of which 1 Zn is now 3.43 Å away), and lies 1.5 Å off the site, and one O atom has moved 0.8 Å towards the defect's site.", "At a charge of 0 the defect can capture an electron from the conduction-band bottom, which frees 2.66 eV. The atoms then move, by 2.4 amu^½ Å in mass-weighted distance, and give 1.30 eV to phonons, so the emission peaks at 1.36 eV. Of that relaxation, 0.32 eV is the correction for the cell's size, mostly for the ions' polarisation beyond it. The motion and its forces are only those within the cell. By the forces that set off that motion, the phonons' mean energy is 58 meV, and so the Huang–Rhys factor is 23. That makes the band 0.64 eV wide at half its height in the cold, and 0.72 eV at 300 K. The two states' parabolas cross 0.36 eV up, which is the classical barrier to capture without light. Any error in HSE06's gap passes into these energies. This capture is at the level (0/−1), 1.69 eV above the valence-band top and 2.66 eV below the conduction-band bottom. That isn't among the levels above, since the state at a charge of 0 didn't come out stable. In that state, with one unpaired electron and 64% of the atoms' spin on one N, it has 1 Nb at 2.02 Å, 1 Zn at 2.03 Å and 4 Ba at 2.93 Å, where O had 1 Nb at 1.92 Å, 1 Zn at 2.13 Å and 4 Ba at 2.88 to 2.91 Å. Stiff modes rule the phonons' mean energy, so the Huang–Rhys factor is a lower bound. The electron is taken from its band's edge, though by this method it first traps itself in this crystal, by 0.17 eV, which would lower the zero-phonon line by as much. In our tests in GaN, this method's emission peaks were 0.15 to 0.9 eV too low.", "N₂ and O₂ are taken as no richer than at 1000 K and 1 bar, and all else is at 0 K. With the Fermi level near enough to the valence-band top, or less than 0.14 eV below the conduction-band bottom, its energy is below zero, so it would form until it had pushed the Fermi level back.", "With two or more holes, this defect may have a lower structure than the search found, since the atoms around it can then bond or move in more ways than were tried. So the values that this is likeliest to change aren't given, and the others are for the structures that were found."]}, "run_times": {"this_property": ["Our DFT code, r²SCAN single point (15 atoms, 4×4×4 k-mesh): 7 s on 4 vCPUs (AMD EPYC).", "Our DFT code, HSE06 single point with band energies (15 atoms, 36 k-points, bands at 2 k-points): 39 s on 16 vCPUs (AMD EPYC).", "Our DFT code, r²SCAN single point with band energies (15 atoms, 100 k-points, bands at 4 k-points): 12 s on 4 vCPUs (AMD EPYC).", "Our DFT code, r²SCAN DFPT Γ-point phonons, permittivity and Born charges with their ground state (15 atoms, 4×4×4 k-mesh, further k-points of its own for the field's response): 24 s on 16 vCPUs (AMD EPYC).", "pydefect, finite-size charge corrections, 25 runs: 2 to 4 s each on 4 vCPUs, summing to 68 s.", "Our DFT code, r²SCAN single point, 6 runs (90 atoms, 1 k-point): from 31 s (charged cell) to 81 s (spin-polarised, charged cell) on 4 vCPUs (Intel Xeon), summing to 5.6 min.", "Its runs, timed or not, include those on the perfect crystal, and any on an element, but not those behind its hull of competing phases."]}}